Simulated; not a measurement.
{"material": "P6₃/mmc BN(0001) on Fm-3m Al(111)", "what": "A dielectric film's permittivity, and the inverse capacitance of its ideal interface, calculated in r²SCAN+rVV10", "check_against_measurements": "The interface capacitance from this method failed its check against measurements, so it is only an ideal, abrupt interface's and shouldn't be taken for a real device's. On six measured capacitors it did worse than guessing, being about 60 m²/F too low for two of amorphous Al₂O₃, for which sapphire stood in, and from 7 too low to 9 too high for the others. The permittivities were far better than guessing, but also missed the bars that were set beforehand: the static one through a few crystals with soft modes, and the electronic one narrowly.", "cell": {"method": "Both lattices are from r²SCAN+rVV10 in VASP, and the electrode is strained to fit the film. This is the pair's smallest fit, whose faces needn't be those that would grow. The learned potential PET-MAD, with D3's dispersion, relaxed 32 placings and chose the endings and how the two lie. r²SCAN+rVV10 in our DFT code then relaxed the stack to 0.01 eV/Å, within any symmetry that it nearly had, and with the electrode's last 3 Å held where that potential left it. The DFT runs have no spin. It wasn't searched for unstable modes, and nothing tests whether the two would react.", "film": {"bulk_lattice_lengths_A": [2.502, 2.502, 6.471], "atoms": 64, "thickness_between_outer_atoms_A": 22.9, "plane_at_the_interface_before_relaxing": "4 B and 4 N"}, "electrode": {"bulk_lattice_lengths_A": [3.978, 3.978, 3.978], "atoms": 15, "thickness_between_outer_atoms_A": 9.1, "plane_at_the_interface_before_relaxing": "3 Al", "strain_in_the_plane": "+2.7% and +2.7%"}, "shortest_distance_across": "3.80 Å, from the electrode's Al to the film's N"}, "definitions": "The permittivity is along the film's normal. For a film of thickness t, 1/C per area is t/(ε ε₀) plus this one interface's inverse capacitance, and a capacitor's other interface adds its own. t counts from where the film would begin if all its atoms had the density of its middle, and each Å by which that plane is moved into the film adds 11.29/ε m²/F. A negative value only means that the film acts thinner than t. The added oxide thickness is the same quantity in Å of SiO₂. The electrode's imperfect screening is included. A small part of that, the Fermi level's rise within its bands, was worked out from its levels outside the program. Here t counts from 2.08 Å above the electrode's highest atom. Our DFT code's own output counts t from the input's dielectric_boundary, midway between the two sides, and lacks that small part, so it prints another value.", "with_relaxed_ions": {"method": "r²SCAN+rVV10, on 6×6 k-points with 0.15 eV of Gaussian smearing. A charged sheet over the film draws in 3×10¹² electrons per cm², and the values come from a straight line through the potential's change in the film. The ions relax in its field, at 0 K, with the film free along its normal and in shear but clamped in its plane. Constant forces cancel those that the first relaxation left.", "program": "Our DFT code (PAW, 500 eV)", "known_error": "The permittivity was a median of 4% from measurements at room temperature, on 39 crystals, but four of the five measured above 30 came out 18 to 110% too high. The inverse capacitance failed its check, and in trials on about 40 stacks a thicker film, a tighter relaxation or an electrode's finer k-mesh moved it by up to 0.8 m²/F, but for one that then fell into another structure.", "errors_from_the_lines_bend_and_any_leak_alone": {"permittivity": 0.003, "inverse_capacitance_m2_per_F": 0.04}, "static_permittivity": 3.27, "inverse_interface_capacitance_m2_per_F": 3.7, "added_oxide_thickness_A": 1.3}, "with_frozen_ions": {"method": "r²SCAN+rVV10, on 6×6 k-points with 0.15 eV of Gaussian smearing. A charged sheet over the film draws in 3×10¹² electrons per cm², and the values come from a straight line through the potential's change in the film. The ions are frozen.", "program": "Our DFT code (PAW, 500 eV)", "known_error": "The permittivity was 5% too high on average, against 36 measured crystals. This inverse capacitance wasn't compared with measurements. A k-mesh twice as fine moved it by up to 0.3 m²/F on ten electrodes. VASP repeated it within 0.5 on five of the six stacks that had a value in both codes.", "errors_from_the_lines_bend_and_any_leak_alone": {"permittivity": 0.002, "inverse_capacitance_m2_per_F": 0.03}, "electronic_permittivity": 2.74, "inverse_interface_capacitance_m2_per_F": 4.6, "added_oxide_thickness_A": 1.6}, "bulk_crystal": {"method": "The dielectric response of the film's bulk crystal in r²SCAN+rVV10, along the film's normal, at 0 K and in a fixed cell", "program": "our DFT code", "known_error": "Against measurements, the electronic value was 5% too high on average (41 crystals). The static one was a median of 5% off (43), but up to 60% too high where a mode is soft, and over three times too high in rutile.", "pressure_at_this_lattice_GPa": -0.4, "static_permittivity": 3.34, "electronic_permittivity": 2.77}, "structure": {"about": "As relaxed above. The first 64 atoms are the film's.", "cell_in_the_plane_A": [[5.005, 0.0], [-2.502, 4.334]], "symbols": "B N B N B N B N B N B N B N B N B N B N B N B N B N B N B N B N B N B N B N B N B N B N B N B N B N B N B N B N B N B N B N B N Al Al Al Al Al Al Al Al Al Al Al Al Al Al Al", "positions_A": "-0.01 1.44 41.64; 1.25 0.72 41.64; 1.25 0.72 38.35; -0.01 1.44 38.35; -0.01 1.44 35.09; 1.25 0.72 35.09; 1.25 0.72 31.82; -0.01 1.44 31.82; -0.01 1.44 28.56; 1.25 0.72 28.56; 1.25 0.72 25.30; -0.01 1.44 25.30; -0.01 1.44 22.03; 1.25 0.72 22.03; 1.25 0.71 18.76; -0.01 1.44 18.76; -1.26 3.60 41.64; -0.01 2.88 41.64; -0.01 2.88 38.35; -1.26 3.60 38.35; -1.26 3.60 35.09; -0.01 2.88 35.09; -0.01 2.88 31.82; -1.26 3.60 31.82; -1.26 3.60 28.56; -0.01 2.88 28.56; -0.01 2.88 25.30; -1.26 3.60 25.30; -1.26 3.60 22.03; -0.01 2.88 22.03; -0.01 2.88 18.76; -1.26 3.60 18.77; 2.50 1.44 41.64; 3.75 0.72 41.64; 3.75 0.72 38.35; 2.50 1.44 38.35; 2.50 1.44 35.09; 3.75 0.72 35.09; 3.75 0.72 31.82; 2.50 1.44 31.82; 2.50 1.44 28.56; 3.75 0.72 28.56; 3.75 0.72 25.30; 2.50 1.44 25.30; 2.50 1.44 22.03; 3.75 0.72 22.03; 3.75 0.72 18.76; 2.50 1.44 18.76; 1.25 3.60 41.64; 2.50 2.88 41.64; 2.50 2.88 38.35; 1.25 3.60 38.35; 1.25 3.60 35.09; 2.50 2.88 35.09; 2.50 2.88 31.82; 1.25 3.60 31.82; 1.25 3.60 28.56; 2.50 2.88 28.56; 2.50 2.88 25.30; 1.25 3.60 25.30; 1.25 3.60 22.03; 2.50 2.88 22.03; 2.50 2.88 18.76; 1.25 3.60 18.76; 2.08 3.60 6.00; 0.41 0.72 8.28; 3.75 0.72 10.53; 2.08 3.60 12.78; 0.41 0.72 15.06; 2.08 0.72 6.00; 2.91 2.16 8.28; 1.25 2.16 10.53; 2.08 0.71 12.78; 2.91 2.16 15.06; -0.42 2.16 6.00; 0.41 3.60 8.28; -1.26 3.60 10.53; -0.42 2.16 12.78; 0.41 3.60 15.06"}, "run_times": ["structure search with the learned potential PET-MAD and D3 (79 atoms): 181 s on 16 vCPUs (Intel Xeon).", "r²SCAN+rVV10 relaxation of the stack in our DFT code (79 atoms): 48 s on 16 vCPUs (AMD EPYC).", "r²SCAN+rVV10 gating of the stack with frozen ions in our DFT code (79 atoms): 76 s on 16 vCPUs (AMD EPYC).", "r²SCAN+rVV10 gating of the stack with relaxed ions in our DFT code (79 atoms): 265 s on 16 vCPUs (AMD EPYC).", "r²SCAN+rVV10 dielectric response of the bulk crystal in our DFT code (4 atoms): 15 s on 16 vCPUs (AMD EPYC)."]}